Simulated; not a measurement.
{"formula": "BaPbSi2O6", "space_group": "Cmcm", "property": "lattice thermal conductivity", "of": {"temperature_K": 600}, "method": {"name": "the phonons' Boltzmann equation with three-phonon, four-phonon and isotope scattering, and wave-like tunnelling between branches, on forces from r²SCAN", "program": "The DFT code, phono3py 4.13 and FourPhonon 1.3, with our own scripts for the force constants", "known_error": "In our tests near 300 K, some in PBEsol, crystals that were too anharmonic for this method or had imaginary modes came out at 0.3 to 4 times the measured value."}, "notes": ["An element's sites are numbered in the order in which the structure lists them.", "Wavevectors q are in the reciprocal axes of the conventional cell.", "The vibrations are calculated without spin–orbit coupling, which can shift them with such heavy atoms.", "The remaining notes are on the crystal's structure and ground state.", "The gap in r²SCAN is typically 20 to 30% too narrow, by our tests.", "With spin–orbit coupling a gap in r²SCAN is usually too narrow, so it needn't be nearer the real one than the gap without."], "caution": "Some of these results are doubtful; see the notes after them.", "structure": {"cell": {"a": 5.527, "b": 15.481, "c": 7.326}, "sites": [["Ba", "4c", 0, 0.281, 0.25], ["Pb", "4c", 0, 0.5743, 0.25], ["Si", "8f", 0, 0.1043, 0.5298], ["O", "4a", 0, 0, 0], ["O", "4c", 0, 0.876, 0.25], ["O", "16h", 0.2422, 0.1476, 0.0504]], "relaxed_in": "r²SCAN", "starting_structure": "a measured one from the Crystallography Open Database"}, "values": {"conductivity_W_per_m_K": null}, "ground_state": {"method": "r²SCAN", "program": "dft", "energy_above_hull_meV_per_atom": 0, "magnetic_order": "none"}, "notes_on_the_results": {"notes": ["The conductivity isn't settled, since at 600 K the calculated widths of its phonons are on average 33.4% of their frequencies, counting none as over 100%, and we trust this perturbation theory only up to 8%. Without four-phonon scattering, whose calculated rates are unsure once they are so high, the mean width would be 16.2%. The fitted force constants give no imaginary phonon.", "The solution itself came to 1.02 W/(m K), as a mean over directions. That and the figures below may be far off, and count as no values. In our tests, crystals that were too anharmonic mostly came out at 0.4 to 0.9 times their measured conductivities, but CuI at 4 times. The force constants were fitted to the forces in 70 randomly displaced supercells, with Born charges found by perturbation theory with r²SCAN.", "By direction, the solution came to 0.93 W/(m K) along a, 0.79 along b and 1.34 along c.", "The heat capacity is 2.35 MJ/(m³ K). In displacements as large as classical thermal motion's, the cubic forces are 19% of the harmonic ones. The strongest bonds set that figure, which says little of a loosely held atom. Over all the modes, most of which carry little heat, the phonons' widths are on average 33.4% of their frequencies, and would be 16.2% without four-phonon scattering. Four-phonon collisions make 40% of the scattering of those that carry the heat.", "Half of the heat is carried by phonons below 317 cm⁻¹, and nine tenths below 725, in a spectrum that reaches 1160 and whose widest gap runs from 755 to 867. Half is carried by free paths of over 0.47 nm, in modes that hold 6.7% of the heat capacity. Half is carried by phonons that are faster than 2.3 km/s, and half by those that live longer than 0.21 ps. These medians follow whichever modes still carry the heat, so more scattering can raise them.", "By frequency, in steps of 100 cm⁻¹ from zero, the shares of the heat are 34, 7, 8, 9, 13, 8, 9, 4, 1 and 5%, with 3% above 1000. By branch, counted from the lowest at each wavevector, the first 6 carry 8, 14, 4, 1, 1 and 1%, and the other 54 together 71%.", "These are the 8 modes with the largest shares of the heat on this mesh of 378 wavevectors, each with its number of equivalent wavevectors, its frequency, speed and lifetime, and their joint share: branch 2 at q = (0, 1/3, 0), ×2, 18 cm⁻¹, 2.5 km/s, 8.1 ps, 2.4%; branch 2 at q = (1/9, 1/3, 0), ×4, 30 cm⁻¹, 2.9 km/s, 3.5 ps, 2.2%; branch 2 at q = (1/9, 0, 0), ×2, 16 cm⁻¹, 2.3 km/s, 8.2 ps, 1.9%; branch 1 at q = (1/9, 0, 0), ×2, 13 cm⁻¹, 1.9 km/s, 9.3 ps, 1.5%; branch 2 at q = (1/9, 0, 1/7), ×4, 31 cm⁻¹, 3.0 km/s, 2.0 ps, 1.3%; branch 2 at q = (1/9, 1/3, 1/7), ×8, 33 cm⁻¹, 2.6 km/s, 1.2 ps, 1.2%; branch 1 at q = (0, 1/3, 1/7), ×4, 20 cm⁻¹, 2.2 km/s, 3.0 ps, 1.1%; branch 3 at q = (0, 1/3, 0), ×2, 33 cm⁻¹, 4.4 km/s, 1.2 ps, 1.1%. The modes nearest Γ also stand for the longer waves that the mesh misses, so their shares, and those of the lowest frequencies, depend on the mesh. The four-phonon rates are sampled at random, so the lifetime and share of a mode that is scattered mostly that way can be far off.", "It would be 37% higher without four-phonon scattering, the same with one isotope of each element, and the same by relaxation times, which treat every collision as resisting the flow. Tunnelling between modes gives 71% of it, or 0.73 W/(m K), which is left out of the shares of the heat above. In grains of 100 nm, whose walls scatter every phonon, it is 1.01 W/(m K), or 99% as much. That includes 0.73 W/(m K) of tunnelling, which was calculated again with the walls' scattering added to the modes' widths. Of the heat in those grains, tunnelling aside, half is carried below 326 cm⁻¹ and nine tenths below 726, and the lowest three branches carry 25%. With tunnelling, the conductivity within such a grain is 0.92 W/(m K) along a, 0.78 along b and 1.34 along c. Tunnelling isn't calculated again for the mean values without four-phonon scattering and with one isotope of each element, but is held at 0.73 W/(m K).", "By the fitted force constants, the lowest optical mode at Γ is 52 cm⁻¹, with 85% of its kinetic energy on O (42% on O1 and 40% on O2); and the lowest mode of the waves that double the cell, at q = (1/2, 1/2, 1/2), is 19 cm⁻¹, with 50% of its kinetic energy on Pb and 43% on O (22% on O2 and 20% on O3). Under 40 cm⁻¹ the fit can be off by tens of cm⁻¹, and can hide a weak instability. A mode can be low because its atoms are heavy, so these shares needn't show which atom is held most loosely.", "At 600 K its phonons are strongly damped. Heat then also shifts their frequencies, which is left out, and can change the value by a third or more. The widths and the four-phonon share may be too high, and the conductivity too low, since the crystal has stiff bonds, with phonons up to 1160 cm⁻¹, and where such bonds swing, as in a molecular ion, this method can overstate four-phonon scattering.", "In its harmonic spectrum, by frozen waves, a mode at Γ or on the zone's boundary is too soft, beside the calculation's noise, to be sure of its frequency or that it's real."]}, "run_times": {"this_property": ["Drawing of randomly displaced supercells: 2 s on 4 vCPUs (Intel Xeon).", "r²SCAN single point, 70 runs: from 9 s (100 atoms, 2 k-points) to 27 s (100 atoms, 2×2×2 k-mesh) on 16 vCPUs, summing to 18 min.", "r²SCAN single point, 4 runs (60 atoms, 4 k-points): 20 to 24 s each on 4 vCPUs (AMD EPYC), summing to 88 s.", "r²SCAN DFPT permittivity and Born charges with their ground state (20 atoms, 36 k-points, further k-points of its own for the field's response): 14 s on 16 vCPUs (AMD EPYC).", "phono3py and FourPhonon, phonon Boltzmann transport with three-phonon scattering and randomly sampled four-phonon processes, after a fit of force constants to given forces (20 atoms, 378 three-phonon q-points): 4.5 min on 16 vCPUs (Intel Xeon).", "Together these used 6.0 vCPU-hours."]}}